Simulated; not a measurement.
{"formula": "LaNbB4", "space_group": "P6/mmm", "property": "orbital make-up of the electronic states", "method": {"name": "r²SCAN, with Löwdin's projections of the states", "program": "our DFT code", "known_error": "In our tests on 61 crystals, our DFT code and VASP agreed within 0.05 eV on a centre and 1 point on a share nine times in ten, but another choice of orbitals often changes a share by 10 to 60% of itself, and typically moves a centre by 0.1 eV, or by 0.3 for an early metal's d and 0.7 for a metal's p."}, "notes": ["Our DFT code projects the states on free atoms' orbitals, made orthogonal by Löwdin's method, and our own script averages over energy, so counts and shares are approximate.", "A shell's centre is the mean energy of the middle 80% of its filled states, over all its element's atoms, and its marks are the means around their 10% and 90% points. Its count includes its share of the bonds, so a formally empty shell has one too.", "Energies are from the Fermi level, and states are counted down to −12 eV, or −17 for La 5d, Nb 4d and B 2p. A shell may have gaps between its marks, so its centre is a mean and needn't be a level. Weight in a distant band can pull a mark far out, and the centre too.", "Densities of states are of both spins, and are converged to about 5%, except beside narrow peaks and in dips. Those at the Fermi level are averaged over about 0.1 eV, so beside a steep edge they take in its tail.", "The rest of the states lies in shells that aren't named, such as most elements' outer s, or in no orbital, as between the atoms. Most metals' empty p shells aren't projected on, so their neighbours' counts and shares take in part of that weight.", "The d shell of La is wide enough to take in part of the neighbours' states, so its weight in the filled states and at the Fermi level can be too high.", "The f shell of La is empty in the free atom, so its count is mixed in from other states, and its weight in the filled states and at the Fermi level depends much on the projection."], "structure": {"cell": {"a": 3.149, "c": 7.843}, "sites": [["La", "1a", 0, 0, 0], ["Nb", "1b", 0, 0, 0.5], ["B", "4h", "1/3", "2/3", 0.2889]], "relaxed_in": "r²SCAN", "starting_structure": "a calculated one from the Open Quantum Materials Database"}, "values": {"filled_shells": {"La 5d": {"electrons_per_atom": 2.2, "centre_eV": -3.01, "lower_mark_eV": -10.5, "upper_mark_eV": -0.6}, "La 4f": {"electrons_per_atom": 0.3, "centre_eV": -1.85, "lower_mark_eV": -5.5, "upper_mark_eV": -0.4}, "Nb 4d": {"electrons_per_atom": 3.9, "centre_eV": -4.08, "lower_mark_eV": -9.1, "upper_mark_eV": -1.1}, "B 2p": {"electrons_per_atom": 2.4, "centre_eV": -4.54, "lower_mark_eV": -9.3, "upper_mark_eV": -1.8}}, "states_at_the_fermi_level_per_eV_per_atom": 0.16, "mean_states_per_eV_per_atom_in_ranges_from_the_fermi_level": {"−1.5 to 0 eV": 0.24, "−0.3 to 0 eV": 0.12, "0 to 0.3 eV": 0.19, "0 to 1.5 eV": 0.29}, "shares_at_the_fermi_level_percent": {"Nb 4d": 33, "La 5d": 32, "B 2p": 20, "La 4f": 10, "the rest": 6}, "states_at_the_fermi_level_per_eV_per_atom_of_its_element": {"La 5d": 0.3, "La 4f": 0.091, "Nb 4d": 0.32, "B 2p": 0.048}}, "ground_state": {"method": "r²SCAN", "program": "our DFT code", "energy_above_hull_meV_per_atom": 40, "magnetic_order": "none"}, "notes_on_the_results": {"notes": ["Within 1.5 eV of the Fermi level the density of states, per eV and atom and averaged over about 0.1 eV, is highest (0.43) at +0.80 eV. Within 1.5 eV of the Fermi level it is lowest (0.10) at −0.25 eV."]}, "run_times": {"this_property": ["Our DFT code, r²SCAN single point with density of states (6 atoms, 845 k-points, 5,184-point k-mesh for the density of states): 15 s on 4 vCPUs (Intel Xeon)."]}}